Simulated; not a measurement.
{"formula": "Be2PtBr8", "space_group": "C2/m", "property": "orbital make-up of the electronic states", "method": {"name": "r²SCAN+rVV10, with Löwdin's projections of the states", "program": "our DFT code", "known_error": "In our tests on 61 crystals, our DFT code and VASP agreed within 0.05 eV on a centre and 1 point on a share nine times in ten, but another choice of orbitals often changes a share by 10 to 60% of itself, and typically moves a centre by 0.1 eV, or by 0.3 for an early metal's d and 0.7 for a metal's p."}, "notes": ["Our DFT code projects the states on free atoms' orbitals, made orthogonal by Löwdin's method, and our own script averages over energy, so counts and shares are approximate.", "A shell's centre is the mean energy of the middle 80% of its filled states, over all its element's atoms, and its marks are the means around their 10% and 90% points. Its count includes its share of the bonds, so a formally empty shell has one too.", "Energies are from the valence-band top, and states are counted down to −12 eV, or −17 for Br 4p. A shell may have gaps between its marks, so its centre is a mean and needn't be a level. Weight in a distant band can pull a mark far out, and the centre too.", "The shares of the highest filled and the lowest empty state are means over any states that are degenerate with them. Those within 0.3 eV can differ, since a flatter band nearby can outweigh that state.", "The rest of the states lies in shells that aren't named, such as most elements' outer s, or in no orbital, as between the atoms. Most metals' empty p shells aren't projected on, so their neighbours' counts and shares take in part of that weight.", "These states are calculated without spin–orbit coupling, which would split Br 4p and Pt 5d.", "The remaining notes are on the crystal's structure and ground state.", "In our tests on compounds of Rh, Ir, Pd, Pt or Au with oxygen or a halogen, the gap in r²SCAN+rVV10 was typically 30 to 50% narrower than HSE06's, which may itself be too wide."], "structure": {"cell": {"a": 12.859, "b": 7.597, "c": 6.003, "beta": 89.34}, "sites": [["Be", "4i", 0.1678, 0, 0.4056], ["Pt", "2a", 0, 0, 0], ["Br", "4i", 0.1654, 0, 0.7748], ["Br", "4i", 0.328, 0, 0.3462], ["Br", "8j", 0.0815, 0.222, 0.2481]], "relaxed_in": "r²SCAN+rVV10", "starting_structure": "a calculated one from the Alexandria database"}, "values": {"filled_shells": {"Pt 5d": {"electrons_per_atom": 8.4, "centre_eV": -3.59, "lower_mark_eV": -5.2, "upper_mark_eV": -1.1}, "Br 4p": {"electrons_per_atom": 5.2, "centre_eV": -2.12, "lower_mark_eV": -4.8, "upper_mark_eV": -0.4}}, "shares_within_0.3_eV_of_the_valence_band_top_percent": {"Br 4p": 94, "Pt 5d": 4, "the rest": 1}, "shares_within_0.3_eV_of_the_conduction_band_bottom_percent": {"Br 4p": 62, "Pt 5d": 33, "the rest": 4}, "shares_of_the_highest_filled_state_percent": {"Br 4p": 93, "Pt 5d": 6, "the rest": 1}, "shares_of_the_lowest_empty_state_percent": {"Br 4p": 61, "Pt 5d": 32, "the rest": 6}}, "ground_state": {"method": "r²SCAN+rVV10", "program": "our DFT code", "energy_above_hull_meV_per_atom": 24, "magnetic_order": "none"}, "run_times": {"this_property": ["Our DFT code, r²SCAN+rVV10 single point with density of states (11 atoms, 4×4×4 k-mesh, 9×9×9 k-mesh for the density of states): 29 s on 16 vCPUs (Intel Xeon)."]}}